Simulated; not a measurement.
{"formula": "YScO3", "space_group": "Pnma", "property": "point defect", "of": {"defect": "O vacancy", "site": ["O", "8d", 0.1939, 0.5677, 0.691]}, "method": {"name": "r²SCAN supercell at one k-point, searched from several starting structures in PBEsol, corrected for its size, and set against HSE06's band edges", "program": "VASP 6.6.1, with our DFT code for the band edges and the permittivity, and pydefect 0.10.1 for the correction", "known_error": "Seven anion vacancies' levels were 0.6 eV from measured ones on average; formation energies were 0.5 eV off for Schottky and Frenkel pairs, nearly all in halides, and a like calculation of neutral oxygen vacancies was 0.8 eV off."}, "notes": ["A charge more negative than −2 would be unusual for this defect, and isn't counted. Its last electrons may be trapped on the host's atoms beside it. Whether a charge more negative than −2 is stable isn't known, since that turns on an energy that this method can't give.", "The remaining notes are on the crystal's structure and ground state.", "The gap in r²SCAN is typically 20 to 30% too narrow, by our tests."], "caution": "Some of these results are doubtful; see the notes after them.", "values": {"host_band_gap_eV": 6.33, "stable_charges": [2, 1, 0, -1, -2], "further_charges_may_be_stable": true, "transition_levels": [{"charges": "+2/+1", "above_valence_band_eV": 3.25, "below_conduction_band_eV": 3.08}, {"charges": "+1/0", "above_valence_band_eV": 4.04, "below_conduction_band_eV": 2.29}, {"charges": "0/-1", "above_valence_band_eV": 5.31, "below_conduction_band_eV": 1.02}, {"charges": "-1/-2", "above_valence_band_eV": 5.62, "below_conduction_band_eV": 0.71}], "formation_energy_with_fermi_level_at_valence_band_top_eV": {"+2": -6.74, "+1": -3.49, "0": 0.55, "-1": 5.86, "-2": 11.48}, "formation_energy_with_fermi_level_in_mid_gap_eV": -0.41, "growth_for_these_energies": {"favours_the_defect": "most", "chemical_potentials_from_elements_at_0_K_eV": {"O": -6.43}, "in_equilibrium_with": ["the phases into which the crystal would decompose, in its place", "elemental Sc", "solid Y₃ScO₆ (structure by analogy)"]}, "opposite_growth": {"chemical_potentials_from_elements_at_0_K_eV": {"O": -1.1}, "in_equilibrium_with": ["the phases into which the crystal would decompose, in its place", "O₂ gas at 1000 K and 1 bar"], "adds_to_formation_energy_eV": 5.33}, "unpaired_electrons": {"+2": 0, "+1": 1, "0": 0, "-1": 1, "-2": 0}, "capture_of_a_carrier": {"charge_before": 1, "captures": "hole", "zero_phonon_line_eV": 3.25, "relaxation_energy_eV": 1.12, "mean_phonon_energy_meV": 52, "huang_rhys_factor": 21.4, "classical_barrier_to_nonradiative_capture_eV": 1.02, "emission_peak_if_radiative_eV": 2.13, "emission_width_at_300_K_eV": 0.65}}, "structure": {"cell": {"a": 5.712, "b": 7.911, "c": 5.421}, "sites": [["Y", "4c", 0.0631, 0.25, 0.4803], ["Sc", "4a", 0, 0, 0], ["O", "4c", 0.4433, 0.25, 0.6292], ["O", "8d", 0.1939, 0.5677, 0.691]], "relaxed_in": "r²SCAN", "starting_structure": "a calculated one from the Materials Project"}, "ground_state": {"method": "r²SCAN", "program": "our DFT code", "energy_above_hull_meV_per_atom": 15, "magnetic_order": "none"}, "notes_on_the_results": {"notes": ["Charges from +2 to −4 were calculated, in a supercell of 80 atoms whose images lie 10.8 Å apart. There, at one mean-value k-point, away from Γ, VASP relaxed 18 defect structures with PBEsol, and then, with r²SCAN, the best at each charge that the defect held. A relaxation stops, often at its first step in the second functional, once it is predicted to gain under 4 meV more in the first or 8 meV in the second, and that gain is counted. One that runs out of steps may have up to 50 meV left. The size correction (after Kumagai and Oba) uses a static permittivity of 21 to 34 by axis. Of two sites it is on the one that is lowest at a charge of +2, by 0.10 eV in PBEsol. Its other charges were started only there, and on another site its levels may differ.", "Aligned by the mean electrostatic potential, HSE06's valence-band top lies 0.71 eV below r²SCAN's, and its conduction-band bottom 0.54 eV above r²SCAN's, whose gap is 5.08 eV with the supercell's settings. Unless it is said below, a deep level stays put while those edges move, so its depth changes by that edge's shift.", "At a charge of +2, its 2 nearest Sc (at first 2.09 Å away) move about 0.25 Å outwards, and its nearest Y (at first 2.26 Å away) moves about 0.3 Å outwards. At a charge of +1, with one unpaired electron and 66% of the atoms' spin on two Y and two Sc, its 2 nearest Sc (at first 2.09 Å away) move about 0.1 Å outwards, and its nearest Y (at first 2.26 Å away) moves about 0.1 Å outwards. At a charge of 0, its 2 nearest Sc (at first 2.09 Å away) move by under 0.05 Å on average, and its nearest Y (at first 2.26 Å away) moves about 0.05 Å inwards. At a charge of −1, with one unpaired electron and 80% of the atoms' spin on two Sc and two Y, its 2 nearest Sc (at first 2.09 Å away) move about 0.15 Å inwards, and its nearest Y (at first 2.26 Å away) moves about 0.05 Å inwards. At a charge of −2, its 2 nearest Sc (at first 2.09 Å away) move about 0.25 Å inwards, and its nearest Y (at first 2.26 Å away) moves about 0.1 Å inwards.", "At a charge of −4 it or the atoms near it can rearrange, but the best such structure that was found misses being stable by 0.73 eV where it comes nearest: its 2 nearest Sc (at first 2.09 Å away) move about 0.35 Å inwards, and its nearest Y (at first 2.26 Å away) moves about 0.05 Å inwards.", "These energies put the crystal 15 meV per atom above its competing phases of other formulas, which is within the functional's error, so it is taken as level with them, which narrows the chemical potentials' range or fixes them.", "At a charge of +1 the defect can capture a hole from the valence-band top, which frees 3.25 eV. The atoms then move, by 3.3 amu^½ Å in mass-weighted distance, and give 1.12 eV to phonons, so the emission peaks at 2.13 eV. Of that relaxation, 0.37 eV is the correction for the cell's size, mostly for the ions' polarisation beyond it. The motion and its forces are only those within the cell. By the forces that set off that motion, the phonons' mean energy is 52 meV, and so the Huang–Rhys factor is 21. That makes the band 0.57 eV wide at half its height in the cold, and 0.65 eV at 300 K. The two states' parabolas cross 1.0 eV up, which is the classical barrier to capture without light. Any error in HSE06's gap passes into these energies. Stiff modes rule the phonons' mean energy, so the Huang–Rhys factor is a lower bound. The hole is taken from its band's edge, though by this method it first traps itself in this crystal, by 0.47 eV, which would lower the zero-phonon line by as much. In our tests in GaN, this method's emission peaks were 0.15 to 0.9 eV too low.", "These numbers aren't settled, and are only for information. With the Fermi level at the valence-band top, the formation energy came out at 17.39 eV at a charge of −3 and 24.45 eV at −4. Counted from the valence-band top, the runs put the level (−2/−3) at 5.92 eV.", "O₂ is taken as no richer than at 1000 K and 1 bar, and all else is at 0 K. With the Fermi level less than 3.49 eV above the valence-band top, or less than 0.59 eV below the conduction-band bottom, its energy is below zero, so it would form until it had pushed the Fermi level back.", "HSE06 often makes so wide a gap too narrow, by a few tenths of an eV or, in the widest, by over 2 eV, so levels may lie further from one edge or both than is given, and one just inside the true gap may be missed. The edges' error also passes into the formation energies of charged states, and of those with a shallow or localised carrier."]}, "run_times": {"this_property": ["Our DFT code, r²SCAN single point (20 atoms, 36 k-points): 6 s on 4 vCPUs (AMD EPYC).", "Our DFT code, HSE06 single point with band energies (20 atoms, 24 k-points, bands at 1 k-point): 37 s on 16 vCPUs (AMD EPYC).", "Our DFT code, r²SCAN single point with band energies (20 atoms, 90 k-points, bands at 4 k-points): 14 s on 4 vCPUs (AMD EPYC).", "Our DFT code, r²SCAN DFPT Γ-point phonons, permittivity and Born charges with their ground state (20 atoms, 36 k-points, further k-points of its own for the field's response): 38 s on 16 vCPUs (AMD EPYC).", "pydefect, finite-size charge corrections, 24 runs: 2 to 3 s each on 4 vCPUs, summing to 55 s.", "Its runs, timed or not, include those on the perfect crystal, and any on an element, but not those behind its hull of competing phases."]}}